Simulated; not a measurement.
{"formula": "C18H15BrF3NO", "space_group": "P1", "property": "Bader charges", "method": {"name": "r²SCAN+rVV10, with Bader's analysis of the density", "program": "our DFT code", "known_error": "In our tests on over 100 crystals, our DFT code's and VASP's mean charges of an element differed by 0.01 e in the median, and by about 0.3 e at most, in perchlorates, where our DFT code's match a calculation with all the electrons."}, "notes": ["Sites are numbered by element in the order of the structure's list, and are given only where an element's atoms differ by 0.05 e or more.", "A Bader charge is not an oxidation state: in a salt it's usually smaller, and in an alloy it also counts how the atoms share the space.", "Our own script averages the atoms' charges, and gives any maximum of the density on a bond between two like atoms of a non-metal or metalloid to those atoms.", "The remaining notes are on the crystal's structure and ground state.", "In a crystal of molecules, the gap in r²SCAN+rVV10 was typically 35 to 45% narrower than by G₀W₀ in our tests."], "structure": {"cell": {"a": 4.945, "b": 8.098, "c": 10.236, "alpha": 101.13, "beta": 101.77, "gamma": 90.75}, "sites": [["C", "1a", 0, 0, 0], ["C", "1a", 0.0109, 0.6832, 0.7278], ["C", "1a", 0.0191, 0.0409, 0.1403], ["C", "1a", 0.0486, 0.6239, 0.5833], ["C", "1a", 0.0877, 0.9942, 0.7259], ["C", "1a", 0.1769, 0.8503, 0.7936], ["C", "1a", 0.1896, 0.8963, 0.9458], ["C", "1a", 0.2273, 0.9782, 0.2276], ["C", "1a", 0.3966, 0.833, 0.0344], ["C", "1a", 0.4158, 0.8734, 0.1742], ["C", "1a", 0.5112, 0.3666, 0.1356], ["C", "1a", 0.5622, 0.4097, 0.2767], ["C", "1a", 0.6848, 0.436, 0.0675], ["C", "1a", 0.7842, 0.5213, 0.3483], ["C", "1a", 0.8089, 0.1461, 0.5649], ["C", "1a", 0.8651, -0.0034, 0.6283], ["C", "1a", 0.9078, 0.5457, 0.1366], ["C", "1a", 0.9582, 0.5882, 0.2777], ["H", "1a", 0.0407, 0.6, 0.0822], ["H", "1a", 0.091, 0.5875, 0.7856], ["H", "1a", 0.1297, 0.6751, 0.3323], ["H", "1a", 0.2232, 0.1075, 0.7624], ["H", "1a", 0.2428, 0.0116, 0.3367], ["H", "1a", 0.3903, 0.8299, 0.7813], ["H", "1a", 0.3383, 0.2803, 0.0805], ["H", "1a", 0.4267, 0.358, 0.3315], ["H", "1a", 0.5466, 0.7535, -0.0066], ["H", "1a", 0.5808, 0.8247, 0.2412], ["H", "1a", 0.6334, 0.5694, 0.5244], ["H", "1a", 0.7148, 0.8912, 0.5857], ["H", "1a", 0.7922, 0.693, 0.7316], ["H", "1a", 0.8379, 0.0509, 0.9328], ["H", "1a", 0.8712, 0.1221, 0.1811], ["O", "1a", 0.2797, 0.6256, 0.5557], ["N", "1a", 0.8126, 0.5711, 0.49], ["Br", "1a", 0.6125, 0.3825, 0.8737], ["F", "1a", 0.5509, 0.2002, 0.5686], ["F", "1a", 0.8203, 0.1109, 0.4313], ["F", "1a", 0.9878, 0.2783, 0.6241]], "relaxed_in": "r²SCAN+rVV10", "starting_structure": "a measured one from the Crystallography Open Database"}, "values": {"mean_charges_e": {"C": 0.18, "H": 0.1, "O": -1.26, "N": -1.35, "Br": -0.1, "F": -0.68}, "charges_of_unlike_sites_e": {"C1": -0.06, "C2": -0.01, "C3": -0.04, "C4": 1.52, "C5": -0.02, "C6": 0.07, "C7": -0.04, "C8": -0.04, "C9": -0.05, "C10": -0.04, "C11": 0.01, "C12": -0.01, "C13": -0.13, "C14": 0.38, "C15": 1.81, "C16": -0.05, "C17": 0.01, "C18": 0.0, "H1": 0.09, "H2": 0.07, "H3": 0.09, "H4": 0.09, "H5": 0.06, "H6": 0.04, "H7": 0.09, "H8": 0.08, "H9": 0.05, "H10": 0.06, "H11": 0.5, "H12": 0.09, "H13": 0.03, "H14": 0.05, "H15": 0.07}, "mean_basin_volumes_Å3": {"C": 9.8, "H": 6.3, "O": 18.7, "N": 13.5, "Br": 37.0, "F": 15.3}}, "ground_state": {"method": "r²SCAN+rVV10", "program": "our DFT code", "energy_above_hull_meV_per_atom": 237, "magnetic_order": "none"}, "notes_on_the_results": {"notes": ["The remaining notes are on the crystal's structure and ground state.", "Its volume ends 6% smaller than in the measured structure from which it began. The calculation leaves out thermal and zero-point expansion."]}, "run_times": {"this_property": ["Our DFT code, r²SCAN+rVV10 single point with Bader charges (39 atoms, 96 k-points): 33 s on 16 vCPUs (AMD EPYC)."]}}